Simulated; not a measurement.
{"formula": "Ba6Sb3O2", "space_group": "I4/mmm", "property": "plasma frequency and Fermi velocity", "method": {"name": "r²SCAN+rVV10", "program": "The DFT code and BoltzTraP2 26.3.1", "known_error": "In our tests on 28 metals, its plasma frequencies missed the measured ones by 13% in the median and were mostly too high, most of all in the magnets Fe and FeSn, at 1.7 and 2.6 times the measured."}, "notes": ["BoltzTraP2 interpolated the bands from 975 irreducible k-points. The sums over the Fermi surface are at 300 K, without spin–orbit coupling. The plasma frequency is Drude's, unscreened. All electrons are taken to have one mean free path λ, which isn't calculated. Correlations that make electrons heavier are left out."], "values": {"plasma_frequency_eV": 1.55, "rms_fermi_velocity_1e5_m_per_s": 2.36, "resistivity_times_mean_free_path_1e-16_ohm_m2": 56.5, "lowest_plasma_frequency_eV": 0.28, "highest_plasma_frequency_eV": 1.89, "resistivity_times_mean_free_path_along_best_axis_1e-16_ohm_m2": 38.2, "resistivity_times_mean_free_path_along_worst_axis_1e-16_ohm_m2": null}, "structure": {"cell": {"a": 5.273, "c": 27.961}, "sites": [["Ba", "4e", 0, 0, 0.3044], ["Ba", "8g", 0, 0.5, 0.0852], ["Sb", "2a", 0, 0, 0], ["Sb", "4e", 0, 0, 0.1744], ["O", "4e", 0, 0, 0.3947]], "relaxed_in": "r²SCAN+rVV10", "starting_structure": "a calculated one from the Alexandria database"}, "ground_state": {"method": "r²SCAN+rVV10", "program": "dft", "energy_above_hull_meV_per_atom": 56, "magnetic_order": "none"}, "notes_on_the_results": {"notes": ["The plasma frequency is 1.89 eV in the ab plane and 0.28 along c, with a root mean square of 1.55. On their own k-mesh, these sums have 0.58 states per eV and atom at the Fermi level.", "The resistivity times λ is 38.2 × 10⁻¹⁶ Ω m² in the ab plane and 1500 along c, with a harmonic mean of 56.5. A product of over 999 isn't given as a value, since it is only rough, and the k-mesh's noise can make it far too low."]}, "run_times": {"this_property": ["r²SCAN+rVV10 single point with band energies, 9 runs (11 atoms, 128 k-points): from 7 s (bands at 30 k-points) to 41 s (bands at 975 k-points) on 16 vCPUs (AMD EPYC), summing to 4.1 min.", "BoltzTraP2, band interpolation and Boltzmann transport, 5 runs (11 atoms, 6 bands): from 3 s (30 irreducible k-points) to 11 s (975 irreducible k-points) on 4 vCPUs (AMD EPYC), summing to 24 s.", "Together these used 67 vCPU-minutes."]}}